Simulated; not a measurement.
{"step": "cyclo[C(C)CCCCHCH]* → CC(C)CHCHCC*", "face": "Ru(10-15)", "about": "Part of a network of reactions for the thermal atomic layer deposition of Ru on itself. The slab was cut from the crystal at rev-vdW-DF2's lattice (a = 2.711, c = 4.276 Å), and is 7.2 Å thick, with its lowest 50% of atoms held. It has narrow (0001) terraces, between steps of both close-packed sorts. In rev-vdW-DF2's tests of this slab with Cl, CO and an adatom, a finer k-mesh than the energies' moved an energy of adsorption by up to 0.01 eV (0.6%), a wider cell (where the site was the same) by 0.01 eV (0.6%), and more held layers by 0.13 eV (7.0%), where the percentages are of those energies' mean size.", "method": "Plane-wave PAW DFT in our DFT code. rev-vdW-DF2 made the structures and vibrations, from starts that learned potentials proposed, and r²SCAN+rVV10, optB88-vdW and RPBE are single points on those structures. optB88-vdW is close kin to rev-vdW-DF2, so their agreement shows little, and RPBE has no dispersion, so it binds large fragments too weakly. A star marks what is adsorbed. Each fragment is alone in its cell on a clean face, where a film that grows is crowded and rough. Energies are electronic, with no zero-point energy unless they say so. The slab is Ru80, with its lowest 40 atoms held, in a cell of 1.35 nm² by 25 Å, with a dipole correction. Its k-mesh is 2×2 shifted for structures and 3×3 for energies, which are extrapolated from a Gaussian smearing of 0.2 eV. Each energy had a search for lower electronic states. rev-vdW-DF2's also tested for a magnet, and the other methods have spin only where it found one. Wavenumbers are with the slab held still, so by the reduced mass the stretch of a bond to one of its atoms is too low, by up to about half where that atom is much the lighter. Reactants and products are each at their lowest found, and apart, from runs that aren't among those timed here. Atoms count as bonded within 1.22 times the sum of their covalent radii plus 0.1 Å, and hollows of different stacking aren't told apart.", "search": "The learned potential PET-MAD began 18 scans and 40 guesses with the bonds half made, and refined the lowest, which it also tried at 24 other places. Another learned potential climbed from 32 copies of the lowest tops. DFT tried 1 of the lowest paths, and a lower one may exist. Moves between sites and conformers are taken to be faster than the step. One calculator jumped between all these structures, which is the likely cause of any warning on its trajectory's energy.", "known_errors": ["Against 15 barriers of small molecules on Ru, Rh, Ir and NiAl, derived from measurements (three are those of functionals that match molecular beams, one of them RPBE), the mean absolute error was 0.41 eV (46% of the mean size) in rev-vdW-DF2, 0.50 (55%) in r²SCAN+rVV10, 0.35 (39%) in optB88-vdW and 0.16 (18%) in RPBE. On average rev-vdW-DF2 put the 7 from the gas 0.56 eV (77%) too low, the 5 splittings on the surface 0.29 eV (31%) too low and the 3 recombinations 0.28 eV (22%) too high. In rev-vdW-DF2, 29 differences between them of over 0.2 eV (0.87 on average) were 58% off, and 86% had the right sign. So rev-vdW-DF2 missed our pass mark (0.2 eV and 25%, with differences under 50% off and 85% right in sign). RPBE met it. Trends between faces are barely tested. No measured case had a halogen, a precursor or a large ligand, or was on Mo or a silicide.", "A random 162 steps were searched again on PET-MAD alone, about three times as hard and from another seed. In rev-vdW-DF2 its top was over 0.1 eV lower (about 14% of a typical barrier) in 24, and that much higher in 11. Only 10 of the lower ones were converged saddles that lead to the products, and those were at most 0.5 eV lower.", "As a test of the program alone, VASP made r²SCAN+rVV10 single points on the same structures for 1099 steps of smaller fragments without spin. Its barriers differed from our DFT code's by a mean 0.004 eV (0.6% of their mean size), and by at most 0.03."], "outcome": "The top is a saddle that was converged on DFT's forces, with a negative curvature along its mode. DFT relaxations from its two sides gave the structures before and after it. Those could stop at 0.05 eV/Å, so either may be a shelf and no true minimum.", "top_above_the_reactants_eV": {"rev-vdW-DF2": 0.78, "r²SCAN+rVV10": 0.88, "optB88-vdW": 0.79, "RPBE": 0.7, "range": "0.18 eV, 23% of their mean size (0.10 eV without RPBE)"}, "reaction_energy_eV": {"rev-vdW-DF2": -0.89, "r²SCAN+rVV10": -0.96, "optB88-vdW": -0.8, "RPBE": -0.85, "range": "0.16 eV, 18% of their mean size (0.16 eV without RPBE)", "signs": "agree"}, "rates": {"about": "By transition-state theory, at kT/h over the highest in free energy of the top and the two sides, with no tunnelling, diffusion or count of equivalent paths. Where two fragments meet, a constant is per site, and is to be multiplied by both coverages. The adsorbate's atoms vibrate harmonically on a rigid slab, with imaginary modes and those under 50 cm⁻¹ raised to that, which understates the entropy of what is loosely bound.", "°C": [200, 300, 400], "forward": {"rev-vdW-DF2_zero_point_change_to_the_top_eV": -0.07, "rev-vdW-DF2_prefactor_over_the_top_at_300_°C_per_s": "1.0e+13", "log10_rate_constant_per_s": {"rev-vdW-DF2": [5.4, 6.8, 7.8], "r²SCAN+rVV10": [4.3, 5.9, 7.0], "optB88-vdW": [5.3, 6.7, 7.7], "RPBE": [6.2, 7.5, 8.4], "range": [1.9, 1.6, 1.4], "range_without_RPBE": [1.1, 0.9, 0.8]}}, "backward": {"rev-vdW-DF2_zero_point_change_to_the_top_eV": 0.01, "rev-vdW-DF2_prefactor_over_the_top_at_300_°C_per_s": "8.4e+12", "log10_rate_constant_per_s": {"rev-vdW-DF2": [-5.0, -1.8, 0.4], "r²SCAN+rVV10": [-6.8, -3.3, -0.9], "optB88-vdW": [-4.1, -1.1, 1.0], "RPBE": [-3.7, -0.8, 1.3], "range": [3.1, 2.5, 2.2], "range_without_RPBE": [2.7, 2.2, 1.9]}}}, "in_rev-vdW-DF2": {"apart": {"cyclo[C(C)CCCCHCH]*": "C to 3 Ru; C to 1 Ru (×3); C to 2 Ru (×3)", "CC(C)CHCHCC*": "C to 3 Ru (×2); C to 2 Ru (×2); C to 1 Ru (×2); C to 4 Ru"}, "along_the_path": {"before": {"eV_against_the_top_on_the_structures_mesh": -0.52, "parting_C3–C4_Å": 1.46, "bonded": "C to 2 Ru (×2); C to 1 Ru (×3); C to 3 Ru (×2)"}, "top": {"eV_against_the_top_on_the_structures_mesh": 0.0, "parting_C3–C4_Å": 1.97, "bonded": "C to 2 Ru (×2); C to 1 Ru (×3); C to 3 Ru (×2)"}, "after": {"eV_against_the_top_on_the_structures_mesh": -1.19, "parting_C3–C4_Å": 3.02, "bonded": "C to 4 Ru; C to 2 Ru (×2); C to 3 Ru (×2); C to 1 Ru (×2)"}}, "at_the_top": {"bonds_to_the_slab_Å": {"C1–Ru(s)": [1.94, 1.98], "C2–Ru(s)": [2.48], "C3–Ru(s)": [1.99, 2.14, 2.23], "C4–Ru(s)": [2.04, 2.06, 2.17], "C5–Ru(s)": [2.02, 2.31], "C6–Ru(s)": [2.3], "C8–Ru(s)": [2.28]}, "own_bonds_Å": {"C1–C2": 1.43, "C2–C3": 1.46, "C4–C5": 1.42, "C5–C6": 1.44, "C6–H7": 1.09, "C2–C8": 1.46, "C6–C8": 1.41, "C8–H9": 1.09}, "bader_charge_e": -1.52, "bader_charges_e": {"C1": -0.39, "C2": -0.03, "C3": -0.42, "C4": -0.42, "C5": -0.26, "C6": -0.06, "H7": 0.07, "C8": -0.09, "H9": 0.07}, "work_function_eV": {"clean": 4.87, "with_it": 4.57}, "d_band_centre_of_the_bonded_atoms_when_clean_eV": -1.45, "largest_move_of_a_slab_atom_Å": 0.27, "wavenumbers_cm-1": "206i 174 238 251 300 316 374 391 411 478 512 577 594 638 761 814 842 902 952 1069 1189 1227 1284 1365 1378 3080 3093", "structure_Å": "C1 0.00 0.00 0.39; C2 -0.49 1.18 1.03; C3 -1.69 1.69 0.37; C4 -1.15 3.56 0.04; C5 -0.03 3.89 0.86; C6 0.54 3.21 1.99; H7 1.16 3.73 2.72; C8 0.39 1.81 2.01; H9 0.90 1.18 2.73; Ru(s) -0.47 -0.64 -1.42; Ru(s) 1.83 -0.40 -0.11; Ru(s) 1.48 2.33 0.07; Ru(s) -0.72 2.09 -1.49; Ru(s) -2.89 0.51 -0.68; Ru(s) -3.10 3.19 -0.50; Ru(s) -1.03 4.86 -1.52; Ru(s) 1.26 5.08 -0.13"}}, "run_times": ["a search for a fragment's poses with the learned potential PET-MAD (89 atoms): 503 s on 16 vCPUs (AMD EPYC).", "a search for a step's saddles with the learned potential PET-MAD (89 atoms): 639 s on 16 vCPUs (Intel Xeon).", "rev-vdW-DF2 search for a saddle and its ends in our DFT code, with the learned potential PET-MAD choosing the steps (89 atoms): 865 s on 16 vCPUs (Intel Xeon).", "rev-vdW-DF2 relaxation of a slab in our DFT code (80 atoms): 45 s on 16 vCPUs (AMD EPYC).", "rev-vdW-DF2 single point on a slab in our DFT code, with a search for lower electronic states, 3 runs (80 to 89 atoms): 31 to 618 s each on 16 vCPUs (AMD EPYC).", "r²SCAN+rVV10 single point on a slab in our DFT code, with a search for lower electronic states, 2 runs (80 to 89 atoms): 170 to 249 s each on 16 vCPUs (AMD EPYC).", "optB88-vdW single point on a slab in our DFT code, with a search for lower electronic states, 2 runs (80 to 89 atoms): 45 to 98 s each on 16 vCPUs (AMD EPYC).", "RPBE single point on a slab in our DFT code, with a search for lower electronic states, 2 runs (80 to 89 atoms): 39 to 62 s each on 16 vCPUs (AMD EPYC).", "searches for saddles and their ends with a learned potential, and not DFT (89 atoms): 24 s on one shared H100.", "rev-vdW-DF2 force constants of an adsorbate by finite differences in our DFT code, 2 runs (89 atoms): 546 to 959 s each on 16 vCPUs (AMD EPYC)."]}